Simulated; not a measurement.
{"formula": "Nb2PdSn", "space_group": "P2_1/m", "property": "plasma frequency and Fermi velocity", "method": {"name": "r²SCAN", "program": "The DFT code and BoltzTraP2 26.3.1", "known_error": "In our tests on 28 metals, its plasma frequencies missed the measured ones by 13% in the median and were mostly too high, most of all in the magnets Fe and FeSn, at 1.7 and 2.6 times the measured."}, "notes": ["BoltzTraP2 interpolated the bands from 1028 irreducible k-points. The sums over the Fermi surface are at 300 K, without spin–orbit coupling. The plasma frequency is Drude's, unscreened. All electrons are taken to have one mean free path λ, which isn't calculated. Correlations that make electrons heavier are left out."], "structure": {"cell": {"a": 4.462, "b": 3.46, "c": 9.507, "beta": 96.56}, "sites": [["Nb", "2e", 0.0288, 0.25, 0.1186], ["Nb", "2e", 0.4699, 0.25, 0.8759], ["Pd", "2e", 0.5964, 0.25, 0.364], ["Sn", "2e", 0.9007, 0.25, 0.6323]], "relaxed_in": "r²SCAN", "starting_structure": "a calculated one from the Alexandria database"}, "values": {"plasma_frequency_eV": 4.17, "rms_fermi_velocity_1e5_m_per_s": 4.68, "resistivity_times_mean_free_path_1e-16_ohm_m2": 15.0, "lowest_plasma_frequency_eV": 2.47, "highest_plasma_frequency_eV": 5.12, "resistivity_times_mean_free_path_along_best_axis_1e-16_ohm_m2": 10.2, "resistivity_times_mean_free_path_along_worst_axis_1e-16_ohm_m2": 33.7}, "ground_state": {"method": "r²SCAN", "program": "dft", "energy_above_hull_meV_per_atom": 41, "magnetic_order": "none"}, "notes_on_the_results": {"notes": ["The plasma frequency is 5.12 eV along b, 4.47 at 7° from a and 2.47 at 7° from the normal to the ab plane, with a root mean square of 4.17. On their own k-mesh, these sums have 0.56 states per eV and atom at the Fermi level.", "The resistivity times λ is 10.2 × 10⁻¹⁶ Ω m² along b, 13.8 at 10° from a and 33.7 at 10° from the normal to the ab plane, with a harmonic mean of 15.0.", "The remaining notes are on the crystal's structure and ground state.", "Another structure of this formula, one from Alexandria in space group Immm, lies 26 meV per atom below the crystal."]}, "run_times": {"this_property": ["r²SCAN single point with band energies, 5 runs (8 atoms, 324 k-points): from 11 s (bands at 148 k-points) to 22 s (bands at 1,028 k-points) on 16 vCPUs (AMD EPYC), summing to 73 s.", "BoltzTraP2, band interpolation and Boltzmann transport, 3 runs (8 atoms): from 5 s (7 bands, 148 irreducible k-points) to 9 s (8 bands, 1,028 irreducible k-points) on 4 vCPUs (AMD EPYC), summing to 20 s.", "Together these used 21 vCPU-minutes."]}}